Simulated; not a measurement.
{"formula": "CdBeSe2", "space_group": "P-4m2", "property": "relaxed structure and formation energy", "method": {"name": "r²SCAN", "program": "dft", "known_error": "On compounds other than oxides and halides in our tests, it missed measured formation enthalpies by 0.06 eV per atom and volumes by 1.6% on average. Its competing phases and elements may have used any of our builds. Put on one zero, their energies agreed within 0.13 meV per atom in nine of ten, but about one magnetic run in fifty ended in another state."}, "notes": ["A learned potential took the relaxation's first steps, and DFT finished it. No distortion of lower symmetry was looked for, except any that an order of spins or orbitals brings, so the crystal may be unstable against one.", "The hull is built from a list of measured and predicted phases of these elements, in the same method. Most of those were relaxed by a learned potential and then loosely by DFT, which in a few left the potential's cell as it was.", "The formation energy is relative to hcp Cd, hcp Be and trigonal Se.", "Our list of phases has no other structure of this formula, so none was compared.", "The gap in r²SCAN is typically 20 to 30% too narrow, by our tests."], "structure": {"cell": {"a": 3.912, "c": 5.873}, "sites": [["Cd", "1a", 0, 0, 0], ["Be", "1c", 0.5, 0.5, 0.5], ["Se", "2g", 0, 0.5, 0.2974]], "relaxed_in": "r²SCAN", "before_relaxation": {"source": "a calculated one from the Open Quantum Materials Database", "space_group": "P-4m2", "cell": {"a": 3.927, "c": 5.918}, "sites": [["Cd", "1a", 0, 0, 0], ["Be", "1c", 0.5, 0.5, 0.5], ["Se", "2g", 0, 0.5, 0.2996]]}}, "values": {"formation_energy_eV_per_atom": -0.774, "energy_above_hull_meV_per_atom": 78, "cohesive_energy_eV_per_atom": 3.26, "band_gap_eV": 2.04, "gap_is_direct": true, "least_direct_gap_eV": 2.04, "density_g_per_cm3": 5.16, "volume_Å3_per_atom": 22.47, "magnetic_order": "none", "dimensions_of_bonding": 3, "is_polar": false, "nearest_neighbours_Å": {"Be–Se": 2.29, "Cd–Se": 2.62}, "neighbours": {"Cd": "4 Se at 2.62 Å [CdSe₄ tetrahedron, angles 96 to 116°]", "Be": "4 Se at 2.29 Å [BeSe₄ tetrahedron, angles 106 to 117°]", "Se": "2 Be at 2.29 Å (117° apart) and 2 Cd at 2.62 Å"}, "shortest_distances_of_other_pairs_Å": {"Cd–Cd": 3.91, "Be–Be": 3.91}, "lowest_mixture_of_other_formulas": [{"formula": "BeSe", "space_group": "F-43m", "share_of_atoms": 0.5, "formation_energy_eV_per_atom": -0.939, "structure_is_from": "the Materials Project"}, {"formula": "CdSe", "space_group": "P6_3mc", "share_of_atoms": 0.5, "formation_energy_eV_per_atom": -0.765, "structure_is_from": "the Materials Project"}], "energy_above_that_mixture_meV_per_atom": 78}, "notes_on_the_results": {"notes": ["Through its 4 Se, Cd shares corners with 4 Cd (Cd–Se–Cd 96°) and 8 Be. Through its 4 Se, Be shares corners with 8 Cd and 4 Be (Be–Se–Be 117°).", "The relaxed crystal is itself among the listed phases, one built by analogy.", "No moments survive from a start with parallel spins.", "The band gap is direct, at Γ."]}, "run_times": {"relaxation_and_ground_state": ["The learned potential PET-MAD, first guess at the structure, which DFT may not use (4 atoms): 18 s on 4 vCPUs (AMD EPYC).", "r²SCAN single point, 2 runs (4 atoms): 6 s (96 k-points, spin-polarised) and 7 s (392 k-points) on 4 vCPUs (AMD EPYC).", "r²SCAN relaxation (4 atoms, 96 k-points, 5 steps): 8 s on 4 vCPUs (AMD EPYC).", "r²SCAN single point with band energies, 2 runs (4 atoms, 96 k-points): 5 s (bands at 4 k-points) and 6 s (bands at 72 k-points) on 4 vCPUs (AMD EPYC).", "Together these used 3.3 vCPU-minutes."]}}